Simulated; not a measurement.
{"material": "amorphous SiO₂/largely crystalline HfO₂ with an oxide layer of 50% Sr and 50% V", "family": "dipole layers between amorphous silica and largely crystalline hafnia", "design": {"dopant": "V", "codopant": "Sr", "share": 50}, "added_cations_1e14_per_cm2": {"Sr": 3.63, "V": 3.63}, "method": "Learned potentials made this structure. NEP89 quenched the two films, and PET-MAD relaxed them, and then, with every mass set to 25 u, melted the middle of the stack at 5000 K, held it at 3200 K for 4.5 ps, cooled it to 1400 K in 9 ps and then to 100 K, and relaxed it. r²SCAN at 500 eV (PAW, Γ point, dipole correction) then relaxed it for up to 12 steps, towards 0.12 eV/Å. Atoms tagged 0 stayed where the potentials put them, and those tagged 2 moved as one body. The undoped stacks' and crystalline oxides' values were calculated beforehand in the DFT code, with the same PAW files. A threshold shift is the vacuum step of a blank, which is the same stack with a layer of HfO₂, less this stack's.", "check_against_measurements": "This method missed its check: for six elements, differences between mean shifts were 0.32 V off, where 0.25 was allowed and predicting no change gives 0.44. That supports a large change's direction, and not its size. The other quantities are unchecked. Measured with Sr alone, in other stacks: the most negative of five caps of unknown dose (Kirsch et al., Applied Physics Letters, 2008), whose shifts were 0.25 to 0.6 V in size (Sivasubramani et al., VLSI Symposium 2007). No measured shift was compared for V.", "limits": "There is no silicon channel, gate metal or fixed charge, and the layer was put at the interface by hand. The potentials have no explicit long-range electrostatics. PET-MAD's energies favour large dipoles more than r²SCAN's do, so it probably exaggerates differences between layers. The slab's free faces can set its gap. The melt's height is fixed by an assumed volume for each oxide, which the added thickness mostly repeats.", "note": "This is one small glass. Its step scatters from glass to glass by 0.6 to 1.2 V, depending on the layer, so only the mean of many is a prediction. A state's shares are as the DFT code divides it among the atoms, and another division would give other shares.", "zero_of_the_shifts": "The blank only adds HfO₂ to HfO₂, which should shift nothing, yet its vacuum step lies 0.26 ± 0.05 V from that of the stack with no layer, for an unknown cause. So the zero of these shifts is unsure by about that much, and those from the blank were mostly more negative than the measured ones.", "threshold_shift_of_all_cells_V": {"mean": -0.648, "standard_error": 0.08, "cells": 126, "mean_from_the_stack_with_no_layer": -0.387}, "r2SCAN": {"vacuum_step_hafnia_less_silica_eV": -1.185, "slab_gap_eV": 2.758, "highest_filled_state_shares": {"Si": 0.0, "O": 0.94, "Hf": 0.06, "V": 0.0, "Sr": 0.0}, "lowest_empty_state_shares": {"Si": 0.0, "O": 0.28, "Hf": 0.02, "V": 0.69, "Sr": 0.01}, "threshold_shift_V": -0.681, "largest_force_left_eV_per_angstrom": 0.098, "dopants": {"Sr": {"effective_coordination_number": 6.01, "oxygen_bond_angstrom": 2.557, "share_of_its_oxygens_on_Si": 0.52, "share_of_its_oxygens_on_Hf": 0.29}, "V": {"effective_coordination_number": 3.81, "oxygen_bond_angstrom": 1.7, "share_of_its_oxygens_on_Si": 0.2, "share_of_its_oxygens_on_Hf": 0.33}}, "Si_O_Si_bridges": 42, "oxygens_on_one_Si": 12, "O_O_bonds": 0}, "structure_from_the_learned_potentials": {"cell_angstrom": [10.5, 10.5, 30.0], "elements": "Si O O O O Si O Si O O O O O O O O Si O O O O Si Si O Si Si Si Si O O O O O O O O O Si O O O Si Si O O O Si O Si Si Si Si O O Si O O O O O O O Si Si O O Si Si O Si O O O O O O O Hf O O O O O O Hf Hf Hf Hf Hf Hf Hf O O Hf Hf Hf Hf Hf Hf Hf Hf Hf Hf O O O O O Hf O O O Hf O O Hf O O O O O O O O O O O O O Hf O O Hf O O O O O Hf O O O O O O V O V O V V O O O O O Sr O Sr O Sr O O O Sr O", "tags": "0000011001100101111111111000100010000001101111100111010010010100111111102211121211121211122221211111122122122111212211122212221222112222111221121111111111111111111111", "positions_angstrom": [[9.438, 1.567, 7.61], [3.667, 6.087, 7.769], [10.252, 8.343, 5.989], [7.912, 2.169, 7.762], [0.241, 3.894, 8.891], [0.634, 7.204, 11.7], [9.286, 8.637, 14.384], [0.986, 3.529, 7.517], [6.335, 0.138, 7.524], [6.436, 5.531, 12.0], [2.023, 10.34, 9.88], [3.45, 8.221, 9.292], [4.907, 9.695, 5.632], [9.026, 2.008, 11.143], [9.073, 8.654, 8.488], [0.538, 4.075, 13.521], [9.556, 4.504, 13.016], [8.525, 0.623, 13.361], [1.092, 6.001, 10.659], [2.458, 0.33, 12.352], [1.812, 8.381, 11.677], [6.146, 6.757, 11.078], [9.088, 10.201, 14.593], [0.66, 6.836, 13.254], [10.36, 5.114, 9.986], [6.342, 1.71, 7.879], [2.511, 9.424, 8.702], [1.383, 8.343, 6.192], [0.972, 3.872, 18.486], [2.467, 2.821, 7.64], [5.47, 8.047, 7.572], [5.261, 2.635, 7.063], [6.615, 2.24, 12.053], [9.355, 0.16, 6.829], [1.267, 4.969, 6.843], [10.402, 2.577, 6.754], [9.43, 6.233, 9.229], [3.481, 10.419, 6.044], [10.253, 1.352, 9.004], [1.284, 2.296, 11.092], [5.281, 6.414, 9.735], [2.72, 5.62, 6.522], [2.604, 1.911, 11.997], [9.597, 4.649, 11.371], [5.932, 1.844, 9.464], [5.149, 7.795, 11.982], [1.984, 3.899, 14.229], [7.583, 8.795, 6.244], [6.082, 9.27, 6.709], [5.535, 1.579, 11.001], [1.558, 9.934, 11.375], [8.88, 7.653, 9.775], [2.229, 6.995, 5.759], [0.055, 0.011, 11.364], [9.071, 9.065, 6.9], [2.196, 9.582, 5.474], [10.437, 5.156, 16.284], [1.453, 8.596, 7.798], [3.56, 4.339, 5.856], [7.397, 7.625, 10.414], [3.37, 10.364, 7.684], [9.858, 7.956, 11.047], [4.518, 7.212, 8.581], [3.714, 2.834, 6.543], [1.716, 3.314, 15.778], [8.534, 3.254, 13.372], [0.551, 3.813, 16.843], [8.163, 1.937, 12.501], [2.633, 2.554, 13.49], [10.43, 1.456, 10.603], [4.039, 2.196, 11.294], [3.457, 1.497, 5.613], [0.274, 9.821, 22.5], [3.778, 2.047, 22.708], [1.975, 0.874, 17.471], [8.052, 10.47, 15.912], [5.426, 0.501, 20.218], [7.277, 0.574, 24.088], [5.522, 3.289, 20.896], [7.273, 9.82, 22.501], [4.775, 4.934, 18.474], [7.805, 6.445, 19.64], [1.998, 3.353, 20.845], [5.525, 6.981, 24.519], [6.902, 5.036, 20.478], [3.776, 0.573, 24.087], [8.86, 2.624, 18.867], [5.757, 1.99, 19.106], [8.985, 7.703, 18.67], [2.025, 8.412, 22.984], [9.026, 3.165, 23.004], [9.024, 4.539, 24.473], [2.027, 1.724, 24.524], [0.13, 0.423, 17.188], [5.526, 8.411, 22.984], [0.496, 9.727, 20.361], [1.944, 1.906, 19.311], [9.971, 6.88, 15.153], [6.989, 9.763, 20.289], [3.832, 4.32, 20.3], [3.729, 7.533, 20.355], [7.275, 5.831, 24.099], [3.775, 5.832, 24.098], [5.488, 8.463, 20.87], [9.025, 6.98, 24.519], [5.524, 9.786, 24.451], [10.401, 1.199, 19.256], [2.023, 4.539, 24.473], [5.527, 3.163, 23.005], [5.661, 5.878, 15.947], [7.296, 8.903, 18.551], [3.238, 8.026, 18.493], [0.275, 5.83, 24.097], [10.449, 6.534, 19.458], [3.774, 4.571, 22.519], [0.276, 0.574, 24.087], [4.517, 3.449, 16.161], [10.487, 0.271, 15.217], [5.543, 0.81, 17.267], [0.274, 4.572, 22.518], [5.525, 4.539, 24.472], [7.276, 4.573, 22.518], [1.95, 8.402, 20.893], [0.276, 2.049, 22.709], [9.028, 9.784, 24.452], [2.024, 6.98, 24.518], [3.069, 5.034, 14.097], [3.776, 7.295, 22.702], [0.274, 7.294, 22.701], [9.026, 8.41, 22.984], [2.014, 0.487, 20.548], [9.313, 3.743, 20.53], [2.027, 3.163, 23.004], [9.026, 1.723, 24.526], [7.275, 7.294, 22.701], [7.278, 2.049, 22.71], [7.128, 3.667, 19.047], [8.89, 5.662, 13.918], [0.566, 4.963, 20.313], [5.528, 1.724, 24.526], [2.027, 9.786, 24.452], [3.901, 8.155, 15.924], [9.043, 8.933, 20.722], [3.771, 9.82, 22.499], [5.609, 0.018, 11.406], [6.817, 1.286, 16.177], [10.469, 9.269, 18.38], [5.492, 9.358, 12.778], [6.08, 1.749, 14.771], [4.508, 4.973, 16.794], [2.716, 7.527, 16.895], [2.89, 5.808, 16.806], [8.772, 7.305, 16.733], [10.043, 2.493, 17.051], [7.559, 2.547, 16.944], [3.795, 2.614, 19.018], [6.215, 4.321, 13.972], [4.229, 9.695, 13.791], [6.534, 8.26, 16.254], [7.735, 1.125, 19.423], [3.571, 1.196, 15.543], [5.108, 5.928, 20.697], [2.492, 5.844, 20.32], [1.231, 7.801, 16.067], [3.116, 7.32, 13.644], [6.741, 9.112, 13.794]]}, "structure_after_r2SCAN": {"cell_angstrom": [10.5, 10.5, 30.0], "elements": "Si O O O O Si O Si O O O O O O O O Si O O O O Si Si O Si Si Si Si O O O O O O O O O Si O O O Si Si O O O Si O Si Si Si Si O O Si O O O O O O O Si Si O O Si Si O Si O O O O O O O Hf O O O O O O Hf Hf Hf Hf Hf Hf Hf O O Hf Hf Hf Hf Hf Hf Hf Hf Hf Hf O O O O O Hf O O O Hf O O Hf O O O O O O O O O O O O O Hf O O Hf O O O O O Hf O O O O O O V O V O V V O O O O O Sr O Sr O Sr O O O Sr O", "tags": "0000011001100101111111111000100010000001101111100111010010010100111111102211121211121211122221211111122122122111212211122212221222112222111221121111111111111111111111", "positions_angstrom": [[9.438, 1.567, 7.61], [3.667, 6.087, 7.769], [10.252, 8.343, 5.989], [7.912, 2.169, 7.762], [0.241, 3.894, 8.891], [0.66, 7.23, 11.615], [9.382, 8.774, 14.155], [0.986, 3.529, 7.517], [6.335, 0.138, 7.524], [6.502, 5.537, 11.935], [2.003, 10.359, 9.858], [3.45, 8.221, 9.292], [4.907, 9.695, 5.632], [9.01, 2.103, 11.048], [9.073, 8.654, 8.488], [0.546, 4.108, 13.433], [9.567, 4.564, 12.954], [8.489, 0.699, 13.196], [1.124, 6.037, 10.574], [2.438, 0.376, 12.334], [1.808, 8.43, 11.624], [6.174, 6.755, 11.026], [9.167, 10.327, 14.39], [0.7, 6.833, 13.157], [10.383, 5.131, 9.951], [6.342, 1.71, 7.879], [2.511, 9.424, 8.702], [1.383, 8.343, 6.192], [0.912, 4.036, 18.26], [2.467, 2.821, 7.64], [5.47, 8.047, 7.572], [5.261, 2.635, 7.063], [6.592, 2.337, 11.972], [9.355, 0.16, 6.829], [1.267, 4.969, 6.843], [10.402, 2.577, 6.754], [9.43, 6.233, 9.229], [3.481, 10.419, 6.044], [10.253, 1.352, 9.004], [1.275, 2.337, 11.055], [5.295, 6.391, 9.704], [2.72, 5.62, 6.522], [2.6, 1.947, 11.939], [9.62, 4.688, 11.324], [5.922, 1.902, 9.429], [5.18, 7.805, 11.909], [2.019, 4.005, 14.091], [7.583, 8.795, 6.244], [6.082, 9.27, 6.709], [5.535, 1.62, 10.948], [1.533, 9.983, 11.356], [8.881, 7.654, 9.757], [2.229, 6.995, 5.759], [0.035, 0.066, 11.366], [9.071, 9.065, 6.9], [2.196, 9.582, 5.474], [10.479, 5.33, 16.086], [1.453, 8.596, 7.798], [3.56, 4.339, 5.856], [7.396, 7.658, 10.376], [3.37, 10.364, 7.684], [9.866, 7.98, 11.011], [4.518, 7.212, 8.581], [3.714, 2.834, 6.543], [1.787, 3.482, 15.654], [8.543, 3.315, 13.306], [0.557, 3.971, 16.624], [8.14, 2.041, 12.394], [2.668, 2.638, 13.4], [10.417, 1.501, 10.588], [4.026, 2.184, 11.215], [3.457, 1.497, 5.613], [0.219, 10.077, 22.196], [3.724, 2.303, 22.404], [1.96, 1.039, 17.225], [8.189, 10.625, 15.756], [5.422, 0.776, 19.982], [7.222, 0.831, 23.784], [5.475, 3.531, 20.594], [7.218, 10.076, 22.197], [4.92, 5.121, 18.243], [7.768, 6.672, 19.378], [1.973, 3.573, 20.561], [5.47, 7.237, 24.215], [6.831, 5.262, 20.157], [3.722, 0.829, 23.783], [8.855, 2.824, 18.59], [5.727, 2.232, 18.838], [8.96, 7.929, 18.414], [1.97, 8.668, 22.68], [8.971, 3.421, 22.7], [8.969, 4.795, 24.169], [1.972, 1.981, 24.22], [0.116, 0.603, 16.917], [5.471, 8.667, 22.68], [0.455, 9.978, 20.079], [1.931, 2.108, 19.043], [9.982, 7.012, 14.971], [6.956, 10.001, 19.997], [3.786, 4.559, 20.014], [3.684, 7.772, 20.105], [7.22, 6.087, 23.794], [3.72, 6.088, 23.794], [5.439, 8.716, 20.558], [8.97, 7.236, 24.215], [5.469, 10.042, 24.147], [10.386, 1.38, 18.975], [1.968, 4.795, 24.169], [5.472, 3.419, 22.701], [5.67, 6.043, 15.702], [7.261, 9.109, 18.273], [3.2, 8.309, 18.251], [0.22, 6.087, 23.793], [10.395, 6.721, 19.174], [3.719, 4.827, 22.215], [0.222, 0.831, 23.783], [4.609, 3.598, 15.947], [10.582, 0.431, 14.935], [5.58, 0.978, 17.058], [0.22, 4.829, 22.213], [5.47, 4.796, 24.168], [7.221, 4.829, 22.214], [1.884, 8.626, 20.6], [0.221, 2.306, 22.404], [8.974, 10.04, 24.148], [1.969, 7.237, 24.213], [3.1, 5.132, 13.923], [3.721, 7.551, 22.398], [0.22, 7.55, 22.396], [8.971, 8.666, 22.68], [1.993, 0.71, 20.291], [9.291, 3.924, 20.264], [1.973, 3.42, 22.7], [8.972, 1.979, 24.222], [7.22, 7.55, 22.397], [7.223, 2.305, 22.406], [7.142, 3.855, 18.767], [8.888, 5.743, 13.809], [0.524, 5.173, 20.044], [5.474, 1.98, 24.222], [1.972, 10.042, 24.148], [3.927, 8.303, 15.733], [9.0, 9.162, 20.432], [3.716, 10.076, 22.195], [5.683, 0.051, 11.287], [6.874, 1.401, 15.969], [10.46, 9.451, 18.103], [5.568, 9.385, 12.644], [6.095, 1.753, 14.559], [4.557, 5.129, 16.577], [2.728, 7.697, 16.696], [2.947, 5.974, 16.643], [8.735, 7.463, 16.499], [10.034, 2.668, 16.759], [7.554, 2.762, 16.607], [3.759, 2.86, 18.704], [6.281, 4.369, 13.911], [4.322, 9.77, 13.649], [6.518, 8.408, 16.04], [7.724, 1.314, 19.086], [3.617, 1.284, 15.388], [5.045, 6.174, 20.43], [2.448, 6.068, 19.972], [1.26, 7.939, 15.838], [3.155, 7.406, 13.519], [6.826, 9.131, 13.648]]}, "run_times": ["melt and quench of 2 cells with the learned potential PET-MAD, 64 runs (166 atoms): 2,007 to 5,670 s each on 4 vCPUs (AMD EPYC, Intel Xeon).", "r²SCAN relaxation, 128 runs (166 atoms): 115 to 1,144 s each on 16 vCPUs (AMD EPYC, Intel Xeon).", "HSE06 single point, 4 runs (166 atoms): 723 to 1,045 s each on 16 vCPUs (AMD EPYC, Intel Xeon)."]}